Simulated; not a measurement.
{"formula": "ZrGeO4", "space_group": "I4_1/a", "property": "phonon spectrum", "method": {"name": "harmonic phonons by finite displacements in r²SCAN", "program": "The DFT code for the forces and phonopy 4.13 for the interpolation, with our own scripts for the force constants and sums", "known_error": "In our tests of r²SCAN on insulators without moments, the highest optical frequency at Γ, without any longitudinal shift, was typically 1.3% from the measured one (91 crystals) and the entropy at 298 K 1.2% (62), with nine in ten within about 6 and 4%, but one soft polar mode was 30% too low."}, "notes": ["The force constants are from frozen waves at 10 distinct wavevectors, on a superlattice that is at least 13 Å across.", "The LO–TO splitting is from Born charges and ε∞ found by perturbation theory with r²SCAN.", "The optical frequencies at Γ are without the shift of the longitudinal modes.", "The sums over the modes are given whether or not the crystal survives to each temperature, and leave out anharmonicity and thermal expansion.", "An instability between the calculated wavevectors could be missed, as could a weak one to a uniform strain.", "The Debye temperature is that of a Debye spectrum with the same mean frequency, and can lie far from the usual one, which rests on the sound waves.", "The dispersion's lines are in the reciprocal axes of the conventional cell, and run from Γ up to the wave that doubles the primitive cell. At ζ = 0 the longitudinal modes have their shift for that direction.", "Wavevectors q are in the reciprocal axes of the conventional cell.", "The remaining notes are on the crystal's structure and ground state.", "The gap in r²SCAN is typically 20 to 30% too narrow, by our tests."], "structure": {"origin_choice": 2, "cell": {"a": 4.872, "c": 10.595}, "sites": [["Zr", "4a", 0, 0.25, 0.125], ["Ge", "4b", 0, 0.25, 0.625], ["O", "16f", 0.172, 0.0166, 0.2935]], "relaxed_in": "r²SCAN", "starting_structure": "a measured one from the Crystallography Open Database"}, "values": {"has_imaginary_modes": false, "highest_frequency_cm-1": 833, "optical_frequencies_at_gamma_cm-1": [169, 177, 177, 190, 207, 207, 251, 251, 287, 291, 291, 291, 298, 345, 374, 378, 378, 401, 428, 428, 484, 484, 514, 557, 621, 687, 687, 689, 717, 763, 773, 773, 794], "highest_longitudinal_frequency_at_gamma_cm-1": 833, "frequencies_at_zone_boundary_cm-1": {"q = (0, 0, 1)": [93, 93, 136, 136, 175, 175, 197, 197, 213, 213, 232, 232, 251, 251, 318, 318, 392, 392, 395, 395, 433, 433, 482, 482, 501, 501, 623, 623, 683, 683, 736, 736, 775, 775, 783, 783], "q = (1/2, 0, 1/2)": [110, 133, 145, 164, 192, 203, 229, 230, 236, 239, 246, 256, 260, 281, 288, 312, 325, 356, 373, 385, 433, 439, 486, 494, 514, 524, 549, 584, 657, 691, 720, 749, 770, 783, 798, 827], "q = (1/2, 1/2, 0)": [136, 136, 147, 147, 179, 179, 188, 188, 242, 242, 273, 273, 286, 286, 303, 303, 366, 366, 385, 385, 433, 433, 493, 493, 521, 521, 542, 542, 683, 683, 716, 716, 788, 788, 795, 795]}, "dispersion_cm-1": {"(ζ, 0, 0)": {"ζ = 0": [0, 0, 0, 169, 177, 177, 190, 207, 251, 251, 254, 287, 291, 291, 298, 321, 345, 374, 378, 378, 401, 428, 484, 484, 514, 522, 557, 621, 687, 689, 717, 763, 773, 773, 794, 833], "ζ = 1/2": [111, 122, 144, 172, 187, 202, 215, 233, 241, 246, 250, 251, 262, 286, 294, 295, 320, 355, 375, 390, 433, 463, 466, 499, 511, 521, 549, 586, 657, 692, 720, 746, 773, 783, 798, 827], "ζ = 1": [93, 93, 136, 136, 175, 175, 197, 197, 213, 213, 232, 232, 251, 251, 318, 318, 392, 392, 395, 395, 433, 433, 482, 482, 501, 501, 623, 623, 683, 683, 736, 736, 775, 775, 783, 783]}, "(ζ, ζ, 0)": {"ζ = 0": [0, 0, 0, 169, 177, 177, 190, 207, 251, 251, 254, 287, 291, 291, 298, 321, 345, 374, 378, 378, 401, 428, 484, 484, 514, 522, 557, 621, 687, 689, 717, 763, 773, 773, 794, 833], "ζ = 1/4": [92, 93, 152, 157, 177, 193, 213, 229, 240, 241, 254, 260, 276, 287, 306, 310, 329, 378, 380, 389, 395, 452, 478, 494, 516, 523, 545, 586, 680, 697, 720, 726, 775, 786, 791, 828], "ζ = 1/2": [136, 136, 147, 147, 179, 179, 188, 188, 242, 242, 273, 273, 286, 286, 303, 303, 366, 366, 385, 385, 433, 433, 493, 493, 521, 521, 542, 542, 683, 683, 716, 716, 788, 788, 795, 795]}, "(0, 0, ζ)": {"ζ = 0": [0, 0, 0, 169, 177, 177, 191, 207, 207, 251, 251, 291, 291, 291, 298, 345, 374, 378, 378, 386, 401, 428, 428, 484, 484, 557, 621, 639, 687, 687, 717, 752, 763, 773, 773, 794], "ζ = 1/2": [56, 56, 112, 162, 162, 172, 185, 207, 207, 238, 238, 271, 271, 276, 301, 336, 385, 385, 387, 400, 412, 431, 431, 493, 493, 537, 619, 634, 685, 685, 723, 748, 770, 774, 774, 791], "ζ = 1": [93, 93, 136, 136, 175, 175, 197, 197, 213, 213, 232, 232, 251, 251, 318, 318, 392, 392, 395, 395, 433, 433, 482, 482, 501, 501, 623, 623, 683, 683, 736, 736, 775, 775, 783, 783]}}, "density_of_states": {"bin_width_cm-1": 50, "percent_of_modes": [0, 2, 6, 11, 11, 12, 5, 10, 4, 6, 8, 3, 1, 5, 5, 9, 2]}, "mean_frequency_cm-1": 415, "mean_frequency_by_element_cm-1": {"Zr": 230, "Ge": 292, "O": 492}, "debye_temperature_of_the_mean_frequency_K": 796, "widest_gap_cm-1": 11, "branch_groups": [{"branches": 28, "range_cm-1": [0, 639], "kinetic_energy_percent": {"O": 60, "Zr": 21, "Ge": 19}}, {"branches": 8, "range_cm-1": [650, 833], "kinetic_energy_percent": {"O": 91}}], "zero_point_energy_meV_per_atom": 77.2, "vibrational_free_energy_meV_per_atom": {"50 K": 77, "100 K": 76, "200 K": 70, "298 K": 57, "600 K": -17, "1000 K": -169}, "vibrational_entropy_J_per_K_mol_atoms": {"50 K": 0.5, "100 K": 2.9, "200 K": 9.6, "298 K": 15.8, "600 K": 30.2, "1000 K": 42.1}, "isochoric_heat_capacity_J_per_K_mol_atoms": {"50 K": 1.5, "100 K": 6.0, "200 K": 13.4, "298 K": 17.8, "600 K": 22.6, "1000 K": 24.0}, "isochoric_specific_heat_at_298_K_J_per_g_K": 0.468, "mean_on_site_force_constant_N_per_m": {"Zr": 343, "Ge": 516, "O": 267}, "rms_displacement_along_one_axis_at_298_K_Å": {"Zr": 0.054, "Ge": 0.056, "O": 0.07}, "rms_displacement_along_one_axis_at_0_K_Å": {"Zr": 0.031, "Ge": 0.033, "O": 0.052}, "rms_displacement_by_axis_at_298_K_Å": {"Zr": {"c": 0.053, "perpendicular to c": 0.055}, "Ge": {"c": 0.063, "perpendicular to c": 0.052}, "O": {"c": 0.07, "perpendicular to c": 0.07}}}, "measured": ["The measured highest Raman-active phonon that isn't an LO mode is 802 cm⁻¹, by Raman spectroscopy (quoted by Shwetha et al., The Journal of Physical Chemistry C, 2014).", "A measured frequency includes anharmonicity, which a harmonic one leaves out, and a mode that the measurement doesn't see can lie higher."], "ground_state": {"method": "r²SCAN", "program": "dft", "energy_above_hull_meV_per_atom": 0, "magnetic_order": "none"}, "notes_on_the_results": {"notes": ["The zone's boundary is listed only where a wave doubles the cell. The softest mode there has 48% of its kinetic energy on Zr, 36% on Ge and 17% on O, and moves the atoms mostly perpendicular to c."]}, "run_times": {"this_property": ["r²SCAN single point, 11 runs (12 atoms, 128 k-points): 6 to 18 s each on 4 vCPUs (AMD EPYC), summing to 2.5 min.", "r²SCAN single point, 5 runs (24 atoms, 64 k-points): 7 to 13 s each on 16 vCPUs (AMD EPYC), summing to 53 s.", "r²SCAN single point, 82 runs: from 9 s (24 atoms, 64 k-points) to 26 s (48 atoms, 32 k-points) on 16 vCPUs, summing to 25 min.", "r²SCAN DFPT permittivity and Born charges with their ground state (12 atoms, 75 k-points, further k-points of its own for the field's response): 6 s on 16 vCPUs (AMD EPYC).", "phonopy, phonon spectrum and thermal properties from given force constants (12 atoms): 7 s on 4 vCPUs (AMD EPYC).", "phonopy, phonon density of states from given force constants (12 atoms): 4 s on 4 vCPUs (AMD EPYC).", "phonopy, phonon dispersion from given force constants (12 atoms): 1 s on 4 vCPUs (AMD EPYC).", "Together these used 7.0 vCPU-hours."]}}